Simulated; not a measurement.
{"formula": "Hf5Mn4In", "space_group": "P4/mmm", "property": "magnetic moments under pressure", "method": {"name": "r²SCAN, from cells of slightly less and more volume with the shape and atoms relaxed, at 0 K", "program": "dft", "known_error": "In our tests of r²SCAN on three strongly magnetic metals, the net moment's fall with pressure was within 12% of the measured one in two of them, but three times too small in YFe₂, and in 29 crystals whose d ln m/d ln V was 1 or more, another meta-GGA found no magnetic order in half, and typically differed by a factor of two in the rest."}, "notes": ["The values leave out spin–orbit coupling.", "The remaining notes are on the crystal's structure and ground state.", "r²SCAN can give a metal moments that are too large, or that the real one lacks, and can choose the wrong order.", "r²SCAN's large moments on Mn made several metals' volumes over 5% too large in our tests."], "caution": "The crystal's structure or ground state is in some doubt; see the notes after the results.", "values": {"log_moment_slope_with_log_volume": 1.38, "hydrostatic_bulk_modulus_GPa": 116}, "structure": {"cell": {"a": 3.197, "c": 17.42}, "sites": [["Hf", "1a", 0, 0, 0], ["Hf", "2g", 0, 0, 0.2053], ["Hf", "2g", 0, 0, 0.379], ["Mn", "2h", 0.5, 0.5, 0.1045], ["Mn", "2h", 0.5, 0.5, 0.2965], ["In", "1d", 0.5, 0.5, 0.5]], "relaxed_in": "r²SCAN", "starting_structure": "a calculated one from the Alexandria database"}, "ground_state": {"method": "r²SCAN", "program": "dft", "energy_above_hull_meV_per_atom": 125, "magnetic_order": "antiferromagnetic", "kind_of_order_is_decided_in_this_method": false}, "notes_on_the_results": {"notes": ["With 2% less and more volume (steps of 0.02 in ln V), and the shape and atoms relaxed, in the same magnetic order, the pressure changes by +2.38 and −2.26 GPa, which is a bulk modulus of 116 GPa. Each 1% of volume changes a by 0.29% and c by 0.42%.", "The integral of the spin density's size, which is 0.96 μB per atom, changes by −2.81% when squeezed and by +2.69% when stretched, so d ln m/d ln V is 1.38.", "The remaining notes are on the crystal's structure and ground state.", "The magnetic order is undecided, since the lowest states are too close to rank with confidence."]}, "run_times": {"this_property": ["r²SCAN relaxation in a fixed cell, 5 runs (20 atoms, 242 k-points, spin-polarised): from 32 s (3 steps) to 2.2 min (5 steps) on 16 vCPUs, summing to 7.9 min."]}}